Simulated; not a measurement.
{"formula": "YCr2Si2C", "space_group": "P4/mmm", "property": "magnetic ground state among collinear orders", "method": {"name": "r²SCAN", "program": "dft", "known_error": "On metals of V to Ni other than oxides and halides in our tests, it told rightly whether a magnet has a net moment or is an antiferromagnet in 82 of 96, made strong magnets' net moments 14% too large on average, and gave moments to 13 of 22 that have no magnetic order. Its competing phases and elements may have used any of our builds. Put on one zero, their energies agreed within 0.13 meV per atom in nine of ten, but about one magnetic run in fifty ended in another state."}, "notes": ["The moments are spins alone, and a site's is that within a sphere whose radius is about 0.4 of its atom's shortest bond.", "r²SCAN puts the magnetic metals Cr, Fe and Co too low in energy beside many of their compounds, so one that has been made can seem unstable, most of all where that element is among its competing phases.", "Plain r²SCAN's moments in the antiferromagnetic metals that we tested were about right where the measured ones are large, but 1 to 2 μB too high where those are about 2 μB or less. Plain r²SCAN also gives moments, small or large, to many metals that have no magnetic order."], "caution": "Some of these results are doubtful; see the notes after them.", "structure": {"cell": {"a": 3.949, "c": 5.343}, "sites": [["Y", "1a", 0, 0, 0], ["Cr", "2e", 0, 0.5, 0.5], ["Si", "2h", 0.5, 0.5, 0.2229], ["C", "1b", 0, 0, 0.5]], "relaxed_in": "r²SCAN", "starting_structure": "a calculated one from the Materials Project"}, "values": {"magnetic_order": "antiferromagnetic", "kind_of_order_is_decided_in_this_method": true, "net_moment_μB_per_formula_unit": 0.0, "site_moments_μB": {"Cr": [1.35, -1.35], "Si": [0.06, -0.06], "C": [0.22, -0.22]}, "list_of_orders": [{"order": "the ground state's order (spins opposed in none of the Cr–Cr pairs at 2.79 Å, none of the bridged Cr–Cr pairs at 3.94 Å and all of the Cr–Cr pairs at 5.35 Å)", "energy_meV_per_magnetic_atom": -18.1}, {"order": "spins opposed in none of the Cr–Cr pairs at 2.79 Å, none of the bridged Cr–Cr pairs at 3.94 Å and half of the Cr–Cr pairs at 5.35 Å", "energy_meV_per_magnetic_atom": -9.5}, {"order": "parallel spins", "energy_meV_per_magnetic_atom": 0}, {"order": "spins opposed in all of the Cr–Cr pairs at 2.79 Å, none of the bridged Cr–Cr pairs at 3.94 Å and none of the Cr–Cr pairs at 5.35 Å (1.0 μB on Cr)", "energy_meV_per_magnetic_atom": 168}]}, "ground_state": {"method": "r²SCAN", "program": "dft", "energy_above_hull_meV_per_atom": 21}, "notes_on_the_results": {"notes": ["By their coarse meshes of k-points, the list's energies can be several meV off.", "Spins are parallel out to 3.95 Å, and opposed in all of the Cr–Cr pairs at 5.34 Å and in none at 5.58 Å. The spins form alternating (001) layers, 5.3 Å apart.", "This is the lowest state found from 15 collinear starts. The list's distances and energies, per Cr, are from rougher runs with fewer k-points, on the structure relaxed from parallel spins. With the two compared states relaxed and with the full k-points, this state lies 18.2 meV per Cr below parallel spins. The list leaves out further states, from +78 up."]}}